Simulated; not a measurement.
{"formula": "KEu(CO3)2", "space_group": "C2/c", "property": "Bader charges", "method": {"name": "r²SCAN, with Bader's analysis of the density", "program": "our DFT code", "known_error": "In our tests on over 100 crystals, our DFT code's and VASP's mean charges of an element differed by 0.01 e in the median, and by about 0.3 e at most, in perchlorates, where our DFT code's match a calculation with all the electrons."}, "notes": ["A Bader charge is not an oxidation state: in a salt it's usually smaller, and in an alloy it also counts how the atoms share the space.", "Our own script averages the atoms' charges, and gives any maximum of the density on a bond between two like atoms of a non-metal or metalloid to those atoms.", "The remaining notes are on the crystal's structure and ground state.", "r²SCAN puts Eu's filled 4f levels too high, which narrows the gap of a compound of divalent Eu or closes it, and its volume can be 5% too small. It also binds trivalent Eu too weakly, by about 0.6 eV for each Eu atom beyond its usual error, in our test against measurement.", "Beside the open 4f shell of trivalent Ce, Eu or Yb, the gap in r²SCAN usually opens at the 4f levels, and was 4 to 8 times too narrow in our tests on five oxides.", "r²SCAN can choose the wrong magnetic order, or give one to a crystal that really has none."], "caution": "The crystal's structure or ground state is in some doubt; see the notes after the results.", "structure": {"cell": {"a": 8.579, "b": 9.697, "c": 6.961, "beta": 111.19}, "sites": [["K", "4e", 0, 0.1301, 0.25], ["Eu", "4e", 0, 0.5981, 0.25], ["C", "8f", 0.2372, 0.3825, 0.2656], ["O", "8f", 0.0915, 0.3867, 0.1156], ["O", "8f", 0.1707, 0.223, 0.7079], ["O", "8f", 0.2234, 0.0131, 0.6141]], "relaxed_in": "r²SCAN", "starting_structure": "a calculated one from the Alexandria database"}, "values": {"mean_charges_e": {"K": 0.89, "Eu": 2.2, "C": 2.37, "O": -1.3}, "mean_basin_volumes_Å3": {"K": 19.2, "Eu": 15.0, "C": 3.2, "O": 15.7}}, "ground_state": {"method": "r²SCAN", "program": "our DFT code", "energy_above_hull_meV_per_atom": 0, "magnetic_order": "ferromagnetic"}, "notes_on_the_results": {"notes": ["The remaining notes are on the crystal's structure and ground state.", "Its Eu has a moment of about 6 μB, which marks it as trivalent, or nearly so. The real trivalent ion has no moment in its ground state, since its orbital moment, which is left out here, cancels its spin. r²SCAN also puts its one empty majority-spin 4f level at or just above the Fermi level, which closes any real gap or makes it far too narrow."]}, "run_times": {"this_property": ["Our DFT code, r²SCAN single point with Bader charges (20 atoms, 192 k-points, spin-polarised): 52 s on 16 vCPUs (Intel Xeon)."]}}